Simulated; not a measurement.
{"material": "amorphous Nb₀.₇Zr₀.₃O₂.₃₅ on InGaAs₂", "family": "amorphous insulators on silicon, germanium and other cubic channels", "design": {"channel": "InGaAs2", "host": "Nb", "guest": "Zr", "share": 0.3, "nitrogen": 0}, "what": "one cell of amorphous Nb₀.₇Zr₀.₃O₂.₃₅", "formula": "Nb20Zr9O68", "method": "Quenched from the melt with the learned potential PET-MAD, which also gave the vibrations, and relaxed with its cell in r²SCAN (our DFT code). The gap with vibrations is from one snapshot, so its difference from the gap at rest is noisy. A gap is at Γ. It passes over one filled level for every 20 anions, and up to as many empty ones that are spread over fewer than ten atoms. The number of empty levels that are passed over is 1 in r²SCAN, 1 in HSE06, and in dielectric-dependent PBE0 1 at rest and 0 in the snapshot. So those four gaps may not all end on the same level. With no empty level passed over in each, and the same filled ones, the gaps would be 3.63, 4.67, 5.32 and 4.78 eV. Our DFT code is version 0.2.0, and VASP is version 6.6.1, in our patched build r10. PET-MAD gives forces in two ways, as the gradient of its energy and by a quicker direct prediction, which needn't agree with it. This cell was quenched with the gradient, and the glasses in the method's own check against measurements with the direct forces. The optical permittivity is from r²SCAN in VASP.", "check_against_measurements": {"summary": "This method failed its check, against internal photoemission from one group on 12 channels and photoemission from seven groups on silicon. Between channels, a change in the insulator's conduction edge over the channel's valence edge was 0.68 eV off (root mean square), where 0.5 was allowed and predicting no change gives 0.70. A change of insulator was 0.69 eV off for electrons, against 0.64, and 0.87 for holes, against 0.92. Without silica, both were about twice as far off as predicting no change. Against internal photoemission, the conduction edges of insulators other than silica lay 0.5 eV too low on silicon, on average, and 0.5 eV too high on germanium. Barriers for holes were 0.7 eV too high on average, and Al₂O₃'s and HfO₂'s on silicon 0.9 to 2.3 eV too high. Nine of the alloy channels weren't compared, SiGe among them. The channel's gap, which the barrier for electrons subtracts, is unchecked, as are the density, the permittivity and the bonds.", "properties": {}}, "caveats": ["By our own rule, a cell is partly crystallised if its cations' strongest Bragg peak is over half a perfect crystal's. Glassy ones have 0.15 to 0.4 of it, and some lie between.", "The hybrid's gaps of these glasses can miss those of real films by about 2 eV either way. Silica's is 9.9 eV against a measured 8.9 (Afanas'ev and Stesmans, 2000)."], "quench_ps": 14.4, "partly_crystallised": false, "density_g_cm3": 4.181, "optical_permittivity_zz": 4.219, "gap_ev": {"r2scan": 3.668, "hse06": 4.709, "dielectric_dependent_pbe0": 5.355, "dielectric_dependent_pbe0_with_vibrations": 4.78}, "cations": {"Nb": {"anions_around": 5.3, "median_bond_angstrom": 1.919}, "Zr": {"anions_around": 5.889, "median_bond_angstrom": 2.081}}, "largest_force_left_ev_angstrom": 0.052, "structure_from_learned_potential": {"lattice_angstrom": [[11.476, 0.0, 0.0], [0.0, 11.476, 0.0], [0.0, 0.0, 11.476]], "sites_fractional": [["O", 0.7551, 0.813, 0.105], ["O", 0.8253, 0.195, 0.9688], ["O", 0.7552, 0.5773, 0.1778], ["O", 0.6838, 0.5959, 0.9583], ["Nb", 0.564, 0.3205, 0.7764], ["O", 0.7377, 0.8736, 0.5337], ["O", 0.0601, 0.9249, 0.935], ["Nb", 0.2306, 0.3243, 0.3585], ["Nb", 0.0678, 0.7568, 0.6427], ["O", 0.776, 0.4022, 0.7069], ["O", 0.299, 0.7616, 0.121], ["Nb", 0.7967, 0.255, 0.6078], ["O", 0.2141, 0.7133, 0.5587], ["O", 0.6558, 0.3185, 0.1491], ["O", 0.5586, 0.4887, 0.7797], ["Nb", 0.751, 0.7688, 0.6585], ["O", 0.1934, 0.3647, 0.2095], ["O", 0.3909, 0.476, 0.1492], ["Nb", 0.7809, 0.9572, 0.1884], ["O", 0.7242, 0.2702, 0.466], ["O", 0.2017, 0.2196, 0.6313], ["O", 0.1459, 0.8947, 0.7004], ["Zr", 0.7665, 0.424, 0.2467], ["O", 0.9143, 0.8312, 0.658], ["Zr", 0.8899, 0.9641, 0.509], ["Nb", 0.3325, 0.1073, 0.6355], ["O", 0.8097, 0.6383, 0.7641], ["O", 0.9532, 0.3205, 0.5867], ["Nb", 0.3934, 0.8713, 0.0531], ["O", 0.0724, 0.1607, 0.0554], ["O", 0.2567, 0.9962, 0.0208], ["O", 0.2831, 0.5088, 0.9282], ["O", 0.0446, 0.8754, 0.4858], ["Nb", 0.1544, 0.7056, 0.1942], ["Nb", 0.0829, 0.0058, 0.092], ["Zr", 0.9683, 0.2949, 0.0071], ["O", 0.8929, 0.3507, 0.1529], ["O", 0.4374, 0.6083, 0.4682], ["Nb", 0.1406, 0.0004, 0.4094], ["O", 0.5441, 0.1205, 0.3642], ["O", 0.0834, 0.6848, 0.7856], ["Zr", 0.4837, 0.8477, 0.7974], ["Zr", 0.112, 0.5424, 0.8966], ["Nb", 0.194, 0.9296, 0.8511], ["Zr", 0.4592, 0.5368, 0.2985], ["O", 0.1239, 0.4501, 0.7431], ["O", 0.8463, 0.9728, 0.3352], ["O", 0.0133, 0.2432, 0.8229], ["O", 0.0523, 0.6239, 0.3128], ["O", 0.437, 0.8601, 0.4364], ["O", 0.6001, 0.4346, 0.344], ["O", 0.5525, 0.1948, 0.9242], ["O", 0.6574, 0.2122, 0.6984], ["O", 0.4661, 0.9829, 0.9363], ["O", 0.2229, 0.1711, 0.3758], ["Zr", 0.5439, 0.2904, 0.4467], ["Nb", 0.3161, 0.7402, 0.4359], ["O", 0.8692, 0.465, 0.3888], ["O", 0.2484, 0.0819, 0.8082], ["Zr", 0.5248, 0.5715, 0.624], ["O", 0.425, 0.9812, 0.7018], ["O", 0.2161, 0.8336, 0.3464], ["O", 0.0175, 0.0884, 0.452], ["O", 0.9156, 0.9979, 0.1083], ["O", 0.6575, 0.8395, 0.7675], ["O", 0.5211, 0.7793, 0.0024], ["O", 0.3874, 0.3683, 0.3759], ["O", 0.3141, 0.8209, 0.8855], ["O", 0.2912, 0.6299, 0.3099], ["O", 0.4123, 0.2415, 0.7709], ["O", 0.0692, 0.8283, 0.1522], ["O", 0.9198, 0.4689, 0.9106], ["O", 0.1227, 0.6097, 0.0695], ["O", 0.9881, 0.6254, 0.559], ["O", 0.5316, 0.3834, 0.5954], ["O", 0.4282, 0.9606, 0.1906], ["Nb", 0.6799, 0.2178, 0.0278], ["Nb", 0.0769, 0.3051, 0.6945], ["O", 0.4308, 0.1826, 0.542], ["O", 0.4526, 0.708, 0.7037], ["O", 0.1298, 0.4177, 0.4546], ["Nb", 0.5112, 0.9668, 0.3317], ["O", 0.6714, 0.6463, 0.5818], ["Nb", 0.6574, 0.6816, 0.0912], ["Nb", 0.7745, 0.5002, 0.8412], ["O", 0.1349, 0.021, 0.2442], ["Nb", 0.0074, 0.5285, 0.4323], ["O", 0.6781, 0.3603, 0.9067], ["O", 0.6413, 0.8948, 0.2877], ["O", 0.3396, 0.2621, 0.0273], ["O", 0.6842, 0.0753, 0.1257], ["Nb", 0.278, 0.4069, 0.0569], ["O", 0.2609, 0.0072, 0.5253], ["O", 0.8475, 0.1018, 0.6131], ["O", 0.1156, 0.3906, 0.9961], ["Zr", 0.3824, 0.1353, 0.9176], ["O", 0.5423, 0.6589, 0.2081]]}, "structure_after_r2scan": {"lattice_angstrom": [[11.859, 0.08, 0.026], [0.08, 11.112, 0.151], [0.026, 0.151, 11.356]], "sites_fractional": [["O", 0.7361, 0.8194, 0.0985], ["O", 0.8233, 0.1955, 0.9584], ["O", 0.7434, 0.5751, 0.1677], ["O", 0.6842, 0.6032, 0.9419], ["Nb", 0.5566, 0.3232, 0.7727], ["O", 0.7412, 0.9008, 0.5406], ["O", 0.0691, 0.9057, 0.9408], ["Nb", 0.2383, 0.3202, 0.3661], ["Nb", 0.0627, 0.7609, 0.6404], ["O", 0.7715, 0.4255, 0.6976], ["O", 0.3004, 0.7493, 0.1291], ["Nb", 0.7934, 0.2727, 0.6037], ["O", 0.2129, 0.7148, 0.5696], ["O", 0.6532, 0.3239, 0.1425], ["O", 0.5245, 0.487, 0.782], ["Nb", 0.7497, 0.7851, 0.6618], ["O", 0.1936, 0.3693, 0.2201], ["O", 0.3829, 0.4821, 0.146], ["Nb", 0.7757, 0.9591, 0.1937], ["O", 0.7241, 0.2789, 0.4591], ["O", 0.202, 0.2167, 0.627], ["O", 0.1361, 0.9027, 0.7022], ["Zr", 0.7632, 0.4207, 0.2461], ["O", 0.9139, 0.8415, 0.654], ["Zr", 0.8976, 0.9778, 0.508], ["Nb", 0.3337, 0.1053, 0.6354], ["O", 0.8235, 0.6537, 0.7643], ["O", 0.9473, 0.3519, 0.5753], ["Nb", 0.3853, 0.8659, 0.0597], ["O", 0.0619, 0.1442, 0.044], ["O", 0.2573, 0.9824, 0.0283], ["O", 0.2764, 0.5032, 0.9191], ["O", 0.0453, 0.874, 0.481], ["Nb", 0.162, 0.6806, 0.2066], ["Nb", 0.0712, 0.9866, 0.0952], ["Zr", 0.9642, 0.2886, 0.0016], ["O", 0.8847, 0.3447, 0.1459], ["O", 0.4437, 0.6112, 0.4671], ["Nb", 0.1468, 0.0017, 0.412], ["O", 0.5509, 0.1191, 0.3636], ["O", 0.0784, 0.6876, 0.7883], ["Zr", 0.4859, 0.8422, 0.8056], ["Zr", 0.1121, 0.534, 0.8896], ["Nb", 0.1966, 0.9233, 0.8509], ["Zr", 0.4563, 0.5402, 0.2932], ["O", 0.1261, 0.4485, 0.7345], ["O", 0.8457, 0.9918, 0.337], ["O", 0.0097, 0.2453, 0.8051], ["O", 0.065, 0.5974, 0.3269], ["O", 0.442, 0.8606, 0.4442], ["O", 0.5958, 0.4363, 0.3365], ["O", 0.5478, 0.2024, 0.9277], ["O", 0.6656, 0.2214, 0.6981], ["O", 0.462, 0.9823, 0.9416], ["O", 0.2394, 0.1594, 0.3672], ["Zr", 0.5447, 0.2889, 0.4427], ["Nb", 0.3185, 0.7421, 0.4509], ["O", 0.8664, 0.4723, 0.3811], ["O", 0.2524, 0.0809, 0.812], ["Zr", 0.5292, 0.5779, 0.6212], ["O", 0.4275, 0.9831, 0.7068], ["O", 0.2271, 0.8361, 0.3532], ["O", 0.032, 0.0981, 0.4643], ["O", 0.9129, 0.9738, 0.1108], ["O", 0.6554, 0.8466, 0.7747], ["O", 0.5112, 0.7696, 0.9894], ["O", 0.3901, 0.3693, 0.3761], ["O", 0.3147, 0.814, 0.8819], ["O", 0.2918, 0.6247, 0.3259], ["O", 0.4125, 0.2395, 0.7667], ["O", 0.0755, 0.807, 0.164], ["O", 0.9253, 0.4678, 0.9067], ["O", 0.142, 0.5835, 0.0802], ["O", 0.9896, 0.6234, 0.5614], ["O", 0.5401, 0.3856, 0.5929], ["O", 0.44, 0.9485, 0.1936], ["Nb", 0.6813, 0.2304, 0.0164], ["Nb", 0.0752, 0.3069, 0.6759], ["O", 0.4277, 0.1848, 0.5379], ["O", 0.4507, 0.7151, 0.694], ["O", 0.1327, 0.3983, 0.4686], ["Nb", 0.52, 0.9603, 0.3357], ["O", 0.6738, 0.6596, 0.5892], ["Nb", 0.6476, 0.6856, 0.0797], ["Nb", 0.7858, 0.5108, 0.8388], ["O", 0.1193, 0.0183, 0.2476], ["Nb", 0.0009, 0.5071, 0.4486], ["O", 0.6785, 0.3682, 0.8955], ["O", 0.6516, 0.8873, 0.3004], ["O", 0.3321, 0.2591, 0.0362], ["O", 0.6908, 0.082, 0.1272], ["Nb", 0.2698, 0.4103, 0.0602], ["O", 0.2636, 0.9983, 0.5314], ["O", 0.8594, 0.1223, 0.6118], ["O", 0.1142, 0.3773, 0.9937], ["Zr", 0.3812, 0.138, 0.9203], ["O", 0.5377, 0.6676, 0.2023]]}, "run_times": ["r²SCAN and HSE06 on the channel's crystal in our DFT code (8 atoms): 279 s on 16 vCPUs (AMD EPYC).", "melt and quench of the insulator on the channel with PET-MAD, 10 runs (234 atoms): 508 to 1,313 s each on 16 vCPUs (AMD EPYC, Intel Xeon).", "r²SCAN relaxation of the stack in our DFT code, 10 runs (234 atoms): 307 to 776 s each on 16 vCPUs (AMD EPYC, Intel Xeon).", "melt, quench and vibrations of the glass with PET-MAD, on its energy's gradient, 6 runs (97 atoms): 2,373 to 2,907 s each on 4 vCPUs (AMD EPYC, Intel Xeon).", "r²SCAN relaxation of the glass in our DFT code, 6 runs (97 atoms): 133 to 528 s each on 16 vCPUs (AMD EPYC, Intel Xeon).", "levels of the glass in our DFT code, once with HSE06 and twice with dielectric-dependent PBE0, 6 runs (97 atoms): 214 to 276 s each on 16 vCPUs (AMD EPYC)."]}